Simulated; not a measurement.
{"fragment": "CH3CH(CH3)NCHCNCH(CH3)CH3", "formula": "C8H15N2", "face": "CoSi₂(111)", "about": "Part of a network of reactions for the thermal atomic layer deposition of CoSi2 on itself. The slab was cut from the crystal at rev-vdW-DF2's lattice (a = 5.349 Å), and is 10.7 Å thick, with its lowest 50% of atoms held and Si outermost. In rev-vdW-DF2 it had the lowest surface energy of 18 endings of 9 low-index faces that aren't polar, each in its smallest cell, at chemical potentials midway between those of the film's equilibria with its two neighbouring solids. In rev-vdW-DF2's tests of this slab with Cl, CO and an adatom, a finer k-mesh than the energies' moved an energy of adsorption by up to 0.02 eV (1.6%), a wider cell (where the site was the same) by 0.01 eV (1.2%), and more held layers by 0.09 eV (7.5%), where the percentages are of those energies' mean size.", "method": "Plane-wave PAW DFT. rev-vdW-DF2 made the structures and vibrations, from starts that learned potentials proposed, and r²SCAN+rVV10, optB88-vdW and RPBE are single points on those structures. optB88-vdW is close kin to rev-vdW-DF2, so their agreement shows little, and RPBE has no dispersion, so it binds large fragments too weakly. A star marks what is adsorbed. Each fragment is alone in its cell on a clean face, where a film that grows is crowded and rough. Energies are electronic, with no zero-point energy unless they say so. The slab is Co48Si96, with its lowest 72 atoms held, in a cell of 1.49 nm² by 27.5 Å, with a dipole correction. Its k-mesh is 2×2 shifted for structures and 3×3 shifted for energies, which are extrapolated from a Gaussian smearing of 0.2 eV. Each energy had a search for lower electronic states. rev-vdW-DF2's also tested for a magnet, and the other methods have spin only where it found one. Free molecules and solids were relaxed in rev-vdW-DF2 too, in cells and meshes of their own, and each method has one cutoff for them and the slab. Atoms count as bonded within 1.22 times the sum of their covalent radii plus 0.1 Å, and hollows of different stacking aren't told apart. Wavenumbers are with the slab held still, so by the reduced mass the stretch of a bond to one of its atoms is too low, by up to about half where that atom is much the lighter.", "search": "The learned potential PET-MAD relaxed 112 starts, which were made by docking it at random sites. It then tried 96 changes to the lowest. Another learned potential relaxed 144 more starts. DFT relaxed 3 of the proposed structures.", "known_errors": ["Against 9 binding energies of H, O and small molecules on Ru, Rh and Ir, derived from measurements, the mean absolute error was 0.33 eV (29% of the mean size) in rev-vdW-DF2, 0.49 (43%) in r²SCAN+rVV10, 0.33 (29%) in optB88-vdW and 0.29 (25%) in RPBE. In rev-vdW-DF2, all of them were too strong. RPBE's error is mostly that of NH₃ and two alkanes, which it binds too weakly or not at all. In rev-vdW-DF2, 7 differences between them of over 0.2 eV (0.61 on average) were 25% off, and 100% had the right sign. So rev-vdW-DF2 missed our pass mark (0.2 eV and 25%, with differences under 50% off and 85% right in sign). Trends between faces are barely tested. No measured case had a halogen, a precursor or a large ligand, or was on Mo or a compound.", "A random 75 early fragments were searched again, about three times as hard and from another seed. In rev-vdW-DF2 that found a state over 0.1 eV lower (3% of a mean formation energy) in 6 of them, by at most 0.8 eV. The larger ones among them had had about 50 to 65 starts on PET-MAD, where later ones have 112."], "first_starts_that_became_something_else_on_PET-MAD": {"cyclo[C(NCH(CH3)2)CHN(CH(CH3)2)]*": 1}, "formation_energy_eV": {"reaction": "8 CH4(g) + 2 NH3(g) → CH3CH(CH3)NCHCNCH(CH3)CH3* + 11.5 H2(g)", "rev-vdW-DF2": 5.97, "r²SCAN+rVV10": 6.67, "optB88-vdW": 5.84, "RPBE": 9.12, "range": "3.28 eV, 48% of their mean size (0.83 eV without RPBE)", "signs": "agree"}, "in_rev-vdW-DF2": {"bonded": "N to 1 Si (×2); C to 1 Co and 1 Si", "bonds_to_the_slab_Å": {"N11–Si(s)": [1.81], "C12–Co(s)": [1.92], "C12–Si(s)": [2.36], "N15–Si(s)": [1.84]}, "own_bonds_Å": {"C1–C5": 1.53, "C5–C7": 1.52, "C5–N11": 1.48, "N11–C12": 1.35, "C12–C13": 1.44, "C13–N15": 1.32, "N15–C16": 1.48, "C16–C18": 1.53, "C16–C22": 1.53}, "bader_charge_e": -1.11, "bader_charges_e": {"C1": 0.02, "C5": 0.34, "C7": 0.02, "N11": -1.39, "C12": 0.26, "C13": 0.51, "N15": -1.37, "C16": 0.33, "C18": 0.02, "C22": 0.02}, "work_function_eV": {"clean": 5.15, "with_it": 3.96}, "d_band_centre_of_the_bonded_atoms_when_clean_eV": -1.25, "largest_move_of_a_slab_atom_Å": 0.17, "structure_Å": "C1 0.00 0.00 3.33; H2 0.09 1.09 3.22; H3 0.72 -0.47 2.64; H4 0.28 -0.27 4.36; C5 -1.42 -0.48 3.03; H6 -2.13 -0.04 3.75; C7 -1.52 -2.00 3.11; H8 -0.83 -2.47 2.39; H9 -2.54 -2.35 2.88; H10 -1.25 -2.34 4.12; N11 -1.86 -0.03 1.69; C12 -2.24 1.22 1.35; C13 -2.12 2.29 2.30; H14 -2.20 2.15 3.38; N15 -1.72 3.46 1.82; C16 -1.37 4.59 2.70; H17 -1.03 5.39 2.01; C18 -2.60 5.10 3.45; H19 -3.40 5.37 2.75; H20 -2.33 5.99 4.04; H21 -2.99 4.33 4.14; C22 -0.21 4.23 3.62; H23 0.64 3.83 3.04; H24 -0.50 3.49 4.38; H25 0.14 5.13 4.15; Si(s) -1.49 -0.56 0.00; Co(s) -2.55 1.48 -0.53; Si(s) -1.51 3.46 -0.01"}, "run_times": ["a search for a fragment's poses with the learned potential PET-MAD (169 atoms): 2,313 s on 16 vCPUs (AMD EPYC).", "relaxations with a learned potential, and not DFT (169 atoms): 36 s on one shared H100.", "rev-vdW-DF2 relaxation of a slab, 4 runs (144 to 169 atoms): 66 to 505 s each on 16 vCPUs (AMD EPYC).", "rev-vdW-DF2 single point on a slab, with a search for lower electronic states, 3 runs (144 to 169 atoms): 46 to 663 s each on 16 vCPUs (AMD EPYC).", "r²SCAN+rVV10 single point on a slab, with a search for lower electronic states, 2 runs (144 to 169 atoms): 345 to 400 s each on 16 vCPUs (AMD EPYC).", "optB88-vdW single point on a slab, with a search for lower electronic states, 2 runs (144 to 169 atoms): 118 to 146 s each on 16 vCPUs (AMD EPYC).", "RPBE single point on a slab, with a search for lower electronic states, 2 runs (144 to 169 atoms): 107 to 136 s each on 16 vCPUs (AMD EPYC).", "rev-vdW-DF2 force constants of an adsorbate by finite differences in the DFT code, 5 runs (169 atoms): 732 to 1,126 s each on 16 vCPUs (AMD EPYC)."]}